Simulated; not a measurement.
{"formula": "Fr2MoOCl5", "space_group": "I4mm", "property": "Bader charges", "method": {"name": "r²SCAN+U+rVV10 (U = 2.7 eV on Mo), with Bader's analysis of the density", "program": "our DFT code", "known_error": "In our tests on over 100 crystals, our DFT code's and VASP's mean charges of an element differed by 0.01 e in the median, and by about 0.3 e at most, in perchlorates, where our DFT code's match a calculation with all the electrons."}, "notes": ["Sites are numbered by element in the order of the structure's list, and are given only where an element's atoms differ by 0.05 e or more.", "A Bader charge is not an oxidation state: in a salt it's usually smaller, and in an alloy it also counts how the atoms share the space.", "Our own script averages the atoms' charges, and gives any maximum of the density on a bond between two like atoms of a non-metal or metalloid to those atoms.", "The values leave out spin–orbit coupling.", "The remaining notes are on the crystal's structure and ground state.", "Nearly all the compounds of Fr from which the hull is built are copies of like elements' compounds, so a missing competing phase is likelier than usual.", "r²SCAN+U+rVV10 can choose the wrong magnetic order, or give one to a crystal that really has none.", "A U can give moments to a compound with one d electron that really has none, as it does the metal SrVO₃, and VO₂, whose ions really pair."], "caution": "The crystal's structure or ground state is in some doubt; see the notes after the results.", "structure": {"cell": {"a": 7.203, "c": 10.42}, "sites": [["Fr", "4b", 0, 0.5, 0], ["Mo", "2a", 0, 0, 0.2306], ["O", "2a", 0, 0, 0.0693], ["Cl", "2a", 0, 0, 0.4767], ["Cl", "8c", 0.2361, 0.2361, 0.2508]], "relaxed_in": "r²SCAN+U+rVV10 (U = 2.7 eV on Mo)", "starting_structure": "a guess, made by putting other elements into another crystal's structure, with its cell estimated from like compounds, by learned potentials and a fit to DFT's volumes"}, "values": {"mean_charges_e": {"Fr": 0.9, "Mo": 2.29, "O": -0.81, "Cl": -0.66}, "charges_of_unlike_sites_e": {"Cl1": -0.73, "Cl2": -0.64}, "mean_basin_volumes_Å3": {"Fr": 40.4, "Mo": 11.2, "O": 19.1, "Cl": 30.8}}, "ground_state": {"method": "r²SCAN+U+rVV10", "program": "our DFT code", "energy_above_hull_meV_per_atom": 0, "magnetic_order": "antiferromagnetic"}, "notes_on_the_results": {"notes": ["The remaining notes are on the crystal's structure and ground state.", "The spins lie 7.2 Å or more apart and hardly couple, so they would be paramagnetic at all but the lowest temperatures.", "The gap in r²SCAN+U+rVV10 may be too narrow, but a U on Mo or W can also open a gap in a crystal that is really a metal."]}, "run_times": {"this_property": ["Our DFT code, r²SCAN+U+rVV10 single point with Bader charges (18 atoms, 72 k-points, spin-polarised): 79 s on 16 vCPUs (AMD EPYC)."]}}